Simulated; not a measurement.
{"material": "amorphous Hf₇₆Ge₂₄ oxide", "nominal_atomic_percent": {"Ge": 8.0, "Hf": 25.33, "O": 66.67}, "how_its_cells_were_made": "The learned potential PET-MAD-S 1.6 cooled 6 melts of about 100 atoms (starting temperature 4100 to 4500 K) at 89 to 98 K/ps, with its pressure corrected to DFT's, to 45% of their starting temperature, and then to 300 K in a few ps. VASP, in r²SCAN+rVV10 without spin, then relaxed each glass's atoms and volume at 0 K. Springs kept the hot anions from pairing. So fast a quench leaves more disorder than a real glass has, and the composition may really crystallise or unmix.", "cell": "Number 6 of 6. One cell's values scatter about the glass's.", "atoms_in_the_cell": {"Ge": 8, "Hf": 25, "O": 66}, "structure": {"method": "A learned potential's quench, last relaxed in r²SCAN+rVV10 by our DFT code.", "cubic_cell_side_angstrom": 11.02, "positions_angstrom": {"Ge": [[2.92, 0.43, 6.05], [9.07, 7.31, 5.87], [7.19, 0.4, 3.21], [7.46, 7.53, 10.92], [6.51, 6.3, 7.19], [0.13, 4.56, 8.36], [10.06, 10.01, 7.26], [5.95, 2.46, 9.71]], "Hf": [[3.82, 8.25, 5.88], [10.79, 10.01, 4.2], [4.74, 10.63, 1.5], [0.49, 1.76, 7.05], [8.64, 4.55, 10.08], [7.95, 2.95, 6.99], [3.62, 3.24, 1.11], [1.61, 8.87, 1.66], [7.56, 10.76, 9.31], [4.99, 8.43, 9.33], [0.34, 10.34, 10.0], [2.78, 4.83, 5.8], [7.32, 8.53, 3.03], [6.5, 5.32, 4.46], [4.65, 6.85, 1.72], [8.5, 3.48, 2.67], [1.32, 2.36, 3.38], [9.48, 0.12, 1.38], [3.9, 5.09, 9.48], [3.38, 0.5, 9.62], [6.41, 10.95, 6.41], [1.72, 7.82, 9.04], [5.08, 2.46, 4.33], [0.62, 2.79, 10.83], [10.5, 4.33, 5.07]], "O": [[9.24, 9.75, 3.02], [5.48, 6.69, 5.82], [2.56, 3.96, 10.48], [4.26, 4.95, 1.79], [7.28, 10.33, 4.55], [0.23, 10.37, 1.0], [1.01, 6.05, 8.49], [6.47, 3.57, 3.31], [2.37, 0.85, 7.67], [0.6, 2.85, 8.75], [4.11, 1.35, 0.41], [2.94, 10.3, 2.01], [0.22, 0.68, 3.26], [2.84, 7.4, 1.9], [7.95, 7.27, 4.54], [4.57, 0.97, 5.77], [10.91, 0.01, 6.04], [6.86, 1.94, 5.49], [5.17, 3.81, 10.59], [10.64, 4.52, 10.26], [9.93, 8.84, 5.8], [10.52, 0.46, 8.4], [8.32, 6.42, 9.95], [1.55, 1.03, 10.32], [9.19, 10.44, 10.5], [2.6, 9.85, 5.49], [7.25, 10.44, 1.72], [8.19, 7.79, 1.42], [3.49, 4.67, 7.67], [5.69, 10.22, 8.31], [7.04, 8.84, 9.84], [10.44, 3.35, 3.25], [2.71, 6.66, 5.38], [6.95, 4.7, 6.52], [1.45, 4.18, 4.35], [4.65, 1.84, 8.74], [0.8, 8.61, 3.4], [5.55, 0.95, 2.97], [5.71, 7.17, 0.05], [2.27, 9.83, 9.33], [9.39, 4.37, 8.03], [10.33, 6.15, 5.77], [0.85, 4.06, 6.69], [8.47, 1.48, 2.81], [8.51, 4.66, 4.32], [8.3, 10.07, 7.45], [7.21, 3.52, 8.97], [6.82, 1.19, 10.54], [6.17, 6.6, 3.03], [9.79, 2.62, 6.11], [1.86, 1.7, 5.35], [3.44, 2.43, 3.12], [8.02, 7.18, 7.28], [5.42, 9.35, 5.86], [10.98, 8.94, 8.35], [5.62, 6.43, 8.65], [1.62, 2.96, 1.51], [10.04, 1.92, 0.58], [7.39, 1.26, 7.88], [5.37, 8.87, 2.41], [4.49, 9.89, 10.65], [3.38, 6.99, 10.0], [4.58, 4.28, 4.98], [8.19, 4.28, 0.94], [0.89, 8.3, 10.77], [3.54, 8.21, 7.8]]}}, "density": {"method": "The volume that VASP's r²SCAN+rVV10 gave after the learned potential's quench.", "known_error": "It was 4% from the measured density (root mean square) in 45 oxide glasses and dense films.", "g_per_cm3": 7.57}, "thermal_conductivity": {"method": "Calculated by the harmonic theory of Allen and Feldman, in r²SCAN+rVV10 without spin, by our plane-wave PAW DFT code. That relaxed the cell's atoms again at its volume, to 0.003 eV/Å, and found its force constants by perturbation theory, at 500 eV and Γ. They were interpolated to 4×4×4 wavevectors, with the long-ranged forces of the Born charges. A mode's diffusivity sums its couplings to the others by the heat flux, and we gave that sum's delta function a Gaussian's standard deviation of 1.1 meV, which is four spacings of the lower half of the modes. The modes have Bose–Einstein statistics, and the structure is frozen at every temperature. Anharmonicity, the long free paths of sound waves, any electrons' heat and a film's interfaces are left out.", "known_error": "It usually reads low, and it failed its check on films. For about 55 bulk oxide glasses at room temperature, it gave a median 0.8 of the measured value, and 0.65 to 1.1 for eight in ten. About a quarter of those were measured as diffusivities, which we multiplied by our own heat capacities. For 19 oxide and nitride films the median was 0.8 too, but that range was 0.5 to 1.6, and it predicted the changes between one laboratory's films no better than assuming none. In–Zn and In–Ga–Zn oxides read 0.45 to 0.75, and no oxide of Hf or Zr could be checked. Other temperatures are nearly unchecked, and the cold values can be much lower still, as Si₃N₄'s was at 100 K.", "at_300_k_w_per_m_k": 0.672, "along_x_y_and_z_at_300_k_w_per_m_k": [0.667, 0.662, 0.687], "by_temperature_w_per_m_k": {"100 K": 0.354, "150 K": 0.472, "200 K": 0.559, "250 K": 0.624, "300 K": 0.672, "400 K": 0.734, "500 K": 0.77, "600 K": 0.792}}, "dielectric_response": {"method": "Perturbation theory in r²SCAN+rVV10 by our DFT code, on a shifted 2×2×2 mesh, with the ions' part from the harmonic modes at Γ. One soft mode can dominate that part in a cell.", "known_error": "These weren't themselves checked against measurements. In 356 oxide cells both constants were a median 2% above those of a method in VASP, whose static constant erred by about 25% against measured oxides. That one was 1.6 to 1.8 times too high for five of nine films with much La or Zr, and only 0.4 to 0.6 of the four highest measured constants, those of Nb₂O₅, SrTa₂O₆, LaLuO₃ and a bismuth borate.", "electronic_dielectric_constant": 3.79, "static_dielectric_constant": 13.8, "mean_born_charges_e": {"Ge": 3.56, "Hf": 4.84, "O": -2.26}}, "run_times": ["r²SCAN+rVV10 relaxation, perturbation theory with a field and Allen–Feldman sums in our DFT code (99 atoms): 948 s on 16 vCPUs (AMD EPYC)."]}